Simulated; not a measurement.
{"formula": "Bi4MgO9", "space_group": "P2/c", "property": "infrared spectrum", "method": {"name": "r²SCAN, from the harmonic vibrations at Γ and the Born charges", "program": "dft", "known_error": "In our tests of r²SCAN on 200 measured infrared and Raman lines of 41 crystals, half of the frequencies were within 1.6% and nine in ten within 7%, soft ones worst, but no intensity was compared with a measurement."}, "notes": ["By symmetry, the optical modes are 20Ag + 22Bg, seen in Raman spectra alone; and 19Au + 20Bu, seen in infrared spectra alone.", "Only a few kinds of bond are examined in naming a mode's motion, so it may also stretch others.", "The lines are at their harmonic, transverse frequencies. Stability away from Γ wasn't calculated. Intensities are areas, averaged over directions and for a mole of the formula as it's written. A relative one has the largest as 100, and is null where symmetry forbids the line. Brackets give the direction of the field that is absorbed. Only the main shares of the kinetic energy are given.", "The values leave out spin–orbit coupling.", "The remaining notes are on the crystal's structure and ground state.", "The gap in r²SCAN is typically 20 to 30% too narrow, by our tests."], "values": {"infrared_active_lines": 39, "strongest_line_cm-1": 323, "its_intensity_km_per_mol": 1818, "total_intensity_km_per_mol": 11989, "highest_polar_longitudinal_frequency_cm-1": 657, "lines": [{"frequency_cm-1": 53, "symmetry": "Bg", "relative_intensity": null, "raman_active": true, "kinetic_energy": "Bi 77%, O 22%"}, {"frequency_cm-1": 56, "symmetry": "Bu (⊥ b)", "relative_intensity": 0, "raman_active": false, "kinetic_energy": "Bi 96%"}, {"frequency_cm-1": 60, "symmetry": "Ag", "relative_intensity": null, "raman_active": true, "kinetic_energy": "Bi 79%"}, {"frequency_cm-1": 67, "symmetry": "Ag", "relative_intensity": null, "raman_active": true, "kinetic_energy": "Bi 77%, O 18%"}, {"frequency_cm-1": 71, "symmetry": "Au (∥ b)", "relative_intensity": 5, "raman_active": false, "kinetic_energy": "Bi 77%, O 21%"}, {"frequency_cm-1": 72, "symmetry": "Bg", "relative_intensity": null, "raman_active": true, "kinetic_energy": "Bi 77%, O 22%"}, {"frequency_cm-1": 78, "symmetry": "Au (∥ b)", "relative_intensity": 8, "raman_active": false, "kinetic_energy": "Bi 90%"}, {"frequency_cm-1": 85, "symmetry": "Ag", "relative_intensity": null, "raman_active": true, "kinetic_energy": "Bi 64%, O 28%"}, {"frequency_cm-1": 86, "symmetry": "Bu (⊥ b)", "relative_intensity": 2, "raman_active": false, "kinetic_energy": "Bi 83%, O 15%"}, {"frequency_cm-1": 90, "symmetry": "Ag", "relative_intensity": null, "raman_active": true, "kinetic_energy": "Bi 89%"}, {"frequency_cm-1": 90, "symmetry": "Au (∥ b)", "relative_intensity": 7, "raman_active": false, "kinetic_energy": "Bi 90%"}, {"frequency_cm-1": 91, "symmetry": "Bg", "relative_intensity": null, "raman_active": true, "kinetic_energy": "Bi 81%, O 18%"}, {"frequency_cm-1": 96, "symmetry": "Bg", "relative_intensity": null, "raman_active": true, "kinetic_energy": "Bi 91%"}, {"frequency_cm-1": 105, "symmetry": "Bu (⊥ b)", "relative_intensity": 4, "raman_active": false, "kinetic_energy": "O 42%, Mg 33%, Bi 26%"}, {"frequency_cm-1": 115, "symmetry": "Bg", "relative_intensity": null, "raman_active": true, "kinetic_energy": "Mg 37%, Bi 36%, O 27%"}, {"frequency_cm-1": 118, "symmetry": "Au (∥ b)", "relative_intensity": 0, "raman_active": false, "kinetic_energy": "Bi 42%, O 39%, Mg 19%"}, {"frequency_cm-1": 127, "symmetry": "Bu (⊥ b)", "relative_intensity": 0, "raman_active": false, "kinetic_energy": "Bi 59%, O 36%"}, {"frequency_cm-1": 133, "symmetry": "Ag", "relative_intensity": null, "raman_active": true, "kinetic_energy": "Bi 69%, O 28%"}, {"frequency_cm-1": 136, "symmetry": "Bg", "relative_intensity": null, "raman_active": true, "kinetic_energy": "Bi 61%, O 39%"}, {"frequency_cm-1": 141, "symmetry": "Ag", "relative_intensity": null, "raman_active": true, "kinetic_energy": "O 78%, Bi 19%"}, {"frequency_cm-1": 142, "symmetry": "Bu (⊥ b)", "relative_intensity": 11, "raman_active": false, "kinetic_energy": "O 50%, Bi 49%"}, {"frequency_cm-1": 155, "symmetry": "Bu (⊥ b)", "relative_intensity": 8, "raman_active": false, "kinetic_energy": "O 56%, Bi 22%, Mg 22%"}, {"frequency_cm-1": 159, "symmetry": "Bg", "relative_intensity": null, "raman_active": true, "kinetic_energy": "Bi 57%, O 41%"}, {"frequency_cm-1": 159, "symmetry": "Au (∥ b)", "relative_intensity": 0, "raman_active": false, "kinetic_energy": "Bi 73%, O 26%"}, {"frequency_cm-1": 163, "symmetry": "Bg", "relative_intensity": null, "raman_active": true, "kinetic_energy": "O 52%, Bi 40%"}, {"frequency_cm-1": 173, "symmetry": "Ag", "relative_intensity": null, "raman_active": true, "kinetic_energy": "Bi 54%, O 46%"}, {"frequency_cm-1": 175, "symmetry": "Bu (⊥ b)", "relative_intensity": 24, "raman_active": false, "kinetic_energy": "O 76%, Bi 20%"}, {"frequency_cm-1": 184, "symmetry": "Au (∥ b)", "relative_intensity": 1, "raman_active": false, "kinetic_energy": "Bi 63%, O 23%"}, {"frequency_cm-1": 186, "symmetry": "Bg", "relative_intensity": null, "raman_active": true, "kinetic_energy": "O 52%, Mg 42%"}, {"frequency_cm-1": 194, "symmetry": "Ag", "relative_intensity": null, "raman_active": true, "kinetic_energy": "Bi 72%, O 17%"}, {"frequency_cm-1": 201, "symmetry": "Au (∥ b)", "relative_intensity": 0, "raman_active": false, "kinetic_energy": "O 71%, Mg 22%"}, {"frequency_cm-1": 210, "symmetry": "Bg", "relative_intensity": null, "raman_active": true, "kinetic_energy": "O 62%, Bi 34%"}, {"frequency_cm-1": 221, "symmetry": "Au (∥ b)", "relative_intensity": 10, "raman_active": false, "kinetic_energy": "O 66%, Bi 34%"}, {"frequency_cm-1": 221, "symmetry": "Bu (⊥ b)", "relative_intensity": 51, "raman_active": false, "kinetic_energy": "O 77%"}, {"frequency_cm-1": 227, "symmetry": "Bu (⊥ b)", "relative_intensity": 7, "raman_active": false, "kinetic_energy": "O 52%, Bi 25%, Mg 23%"}, {"frequency_cm-1": 227, "symmetry": "Ag", "relative_intensity": null, "raman_active": true, "kinetic_energy": "O 35%, Mg 34%, Bi 31%"}, {"frequency_cm-1": 241, "symmetry": "Au (∥ b)", "relative_intensity": 5, "raman_active": false, "kinetic_energy": "O 76%, Mg 22%"}, {"frequency_cm-1": 256, "symmetry": "Ag", "relative_intensity": null, "raman_active": true, "kinetic_energy": "O 71%, Bi 16%"}, {"frequency_cm-1": 264, "symmetry": "Bg", "relative_intensity": null, "raman_active": true, "kinetic_energy": "O 91%"}, {"frequency_cm-1": 265, "symmetry": "Bu (⊥ b)", "relative_intensity": 52, "raman_active": false, "kinetic_energy": "O 81%"}, {"frequency_cm-1": 286, "symmetry": "Bg", "relative_intensity": null, "raman_active": true, "kinetic_energy": "Mg 47%, O 46%"}, {"frequency_cm-1": 298, "symmetry": "Ag", "relative_intensity": null, "raman_active": true, "kinetic_energy": "O 87%"}, {"frequency_cm-1": 299, "symmetry": "Bg", "relative_intensity": null, "raman_active": true, "kinetic_energy": "O 88%"}, {"frequency_cm-1": 299, "symmetry": "Au (∥ b)", "relative_intensity": 32, "raman_active": false, "kinetic_energy": "O 82%"}, {"frequency_cm-1": 311, "symmetry": "Bu (⊥ b)", "relative_intensity": 3, "raman_active": false, "kinetic_energy": "O 58%, Mg 35%"}, {"frequency_cm-1": 323, "symmetry": "Au (∥ b)", "relative_intensity": 100, "raman_active": false, "kinetic_energy": "O 89%", "motion": "stretches Bi–O"}, {"frequency_cm-1": 325, "symmetry": "Ag", "relative_intensity": null, "raman_active": true, "kinetic_energy": "O 98%"}, {"frequency_cm-1": 339, "symmetry": "Au (∥ b)", "relative_intensity": 7, "raman_active": false, "kinetic_energy": "O 98%"}, {"frequency_cm-1": 349, "symmetry": "Bu (⊥ b)", "relative_intensity": 4, "raman_active": false, "kinetic_energy": "O 93%", "motion": "stretches Bi–O"}, {"frequency_cm-1": 354, "symmetry": "Ag", "relative_intensity": null, "raman_active": true, "kinetic_energy": "O 93%", "motion": "stretches Bi–O"}, {"frequency_cm-1": 359, "symmetry": "Bg", "relative_intensity": null, "raman_active": true, "kinetic_energy": "O 92%", "motion": "stretches Bi–O"}, {"frequency_cm-1": 388, "symmetry": "Bu (⊥ b)", "relative_intensity": 17, "raman_active": false, "kinetic_energy": "O 73%, Mg 24%", "motion": "stretches Bi–O"}, {"frequency_cm-1": 390, "symmetry": "Ag", "relative_intensity": null, "raman_active": true, "kinetic_energy": "O 94%", "motion": "stretches Bi–O"}, {"frequency_cm-1": 390, "symmetry": "Au (∥ b)", "relative_intensity": 3, "raman_active": false, "kinetic_energy": "O 95%", "motion": "stretches Bi–O"}, {"frequency_cm-1": 400, "symmetry": "Bg", "relative_intensity": null, "raman_active": true, "kinetic_energy": "O 82%, Mg 17%", "motion": "stretches Bi–O and Mg–O"}, {"frequency_cm-1": 420, "symmetry": "Bu (⊥ b)", "relative_intensity": 80, "raman_active": false, "kinetic_energy": "O 97%", "motion": "stretches Bi–O"}, {"frequency_cm-1": 428, "symmetry": "Ag", "relative_intensity": null, "raman_active": true, "kinetic_energy": "O 96%", "motion": "stretches Bi–O"}, {"frequency_cm-1": 434, "symmetry": "Au (∥ b)", "relative_intensity": 19, "raman_active": false, "kinetic_energy": "O 97%", "motion": "stretches Bi–O"}, {"frequency_cm-1": 443, "symmetry": "Bg", "relative_intensity": null, "raman_active": true, "kinetic_energy": "O 96%", "motion": "stretches Bi–O"}, {"frequency_cm-1": 450, "symmetry": "Au (∥ b)", "relative_intensity": 3, "raman_active": false, "kinetic_energy": "O 98%", "motion": "stretches Bi–O"}, {"frequency_cm-1": 452, "symmetry": "Bu (⊥ b)", "relative_intensity": 21, "raman_active": false, "kinetic_energy": "O 89%", "motion": "stretches Bi–O and Mg–O"}, {"frequency_cm-1": 458, "symmetry": "Ag", "relative_intensity": null, "raman_active": true, "kinetic_energy": "O 94%", "motion": "stretches Bi–O"}, {"frequency_cm-1": 461, "symmetry": "Bg", "relative_intensity": null, "raman_active": true, "kinetic_energy": "O 95%", "motion": "stretches Bi–O"}, {"frequency_cm-1": 473, "symmetry": "Bu (⊥ b)", "relative_intensity": 15, "raman_active": false, "kinetic_energy": "O 88%", "motion": "stretches Bi–O"}, {"frequency_cm-1": 477, "symmetry": "Bg", "relative_intensity": null, "raman_active": true, "kinetic_energy": "O 88%", "motion": "stretches Bi–O and Mg–O"}, {"frequency_cm-1": 483, "symmetry": "Au (∥ b)", "relative_intensity": 6, "raman_active": false, "kinetic_energy": "O 96%", "motion": "stretches Bi–O"}, {"frequency_cm-1": 488, "symmetry": "Ag", "relative_intensity": null, "raman_active": true, "kinetic_energy": "O 99%", "motion": "stretches Bi–O"}, {"frequency_cm-1": 527, "symmetry": "Bu (⊥ b)", "relative_intensity": 68, "raman_active": false, "kinetic_energy": "O 95%", "motion": "stretches Bi–O"}, {"frequency_cm-1": 529, "symmetry": "Bg", "relative_intensity": null, "raman_active": true, "kinetic_energy": "O 91%", "motion": "stretches Bi–O"}, {"frequency_cm-1": 531, "symmetry": "Ag", "relative_intensity": null, "raman_active": true, "kinetic_energy": "O 96%", "motion": "stretches Bi–O"}, {"frequency_cm-1": 539, "symmetry": "Bu (⊥ b)", "relative_intensity": 58, "raman_active": false, "kinetic_energy": "O 96%", "motion": "stretches Bi–O"}, {"frequency_cm-1": 548, "symmetry": "Au (∥ b)", "relative_intensity": 2, "raman_active": false, "kinetic_energy": "O 99%", "motion": "stretches Bi–O"}, {"frequency_cm-1": 576, "symmetry": "Bu (⊥ b)", "relative_intensity": 18, "raman_active": false, "kinetic_energy": "O 96%", "motion": "stretches Bi–O"}, {"frequency_cm-1": 584, "symmetry": "Ag", "relative_intensity": null, "raman_active": true, "kinetic_energy": "O 98%", "motion": "stretches Bi–O"}, {"frequency_cm-1": 584, "symmetry": "Bg", "relative_intensity": null, "raman_active": true, "kinetic_energy": "O 95%", "motion": "stretches Bi–O"}, {"frequency_cm-1": 590, "symmetry": "Au (∥ b)", "relative_intensity": 2, "raman_active": false, "kinetic_energy": "O 94%", "motion": "stretches Bi–O"}, {"frequency_cm-1": 604, "symmetry": "Au (∥ b)", "relative_intensity": 3, "raman_active": false, "kinetic_energy": "O 96%", "motion": "stretches Bi–O"}, {"frequency_cm-1": 642, "symmetry": "Bg", "relative_intensity": null, "raman_active": true, "kinetic_energy": "O 96%", "motion": "stretches Bi–O"}, {"frequency_cm-1": 654, "symmetry": "Bu (⊥ b)", "relative_intensity": 2, "raman_active": false, "kinetic_energy": "O 99%", "motion": "stretches Bi–O"}, {"frequency_cm-1": 662, "symmetry": "Ag", "relative_intensity": null, "raman_active": true, "kinetic_energy": "O 99%", "motion": "stretches Bi–O"}, {"frequency_cm-1": 671, "symmetry": "Bg", "relative_intensity": null, "raman_active": true, "kinetic_energy": "O 98%", "motion": "stretches Bi–O"}]}, "structure": {"cell": {"a": 8.258, "b": 5.659, "c": 11.153, "beta": 130.19}, "sites": [["Bi", "4g", 0.2007, 0.1928, 0.0534], ["Bi", "4g", 0.3741, 0.2682, 0.8515], ["Mg", "2e", 0, 0.2687, 0.25], ["O", "2f", 0.5, 0.0618, 0.25], ["O", "4g", 0.1282, 0.1391, 0.6141], ["O", "4g", 0.1875, 0.3842, 0.2022], ["O", "4g", 0.2405, 0.0095, 0.4132], ["O", "4g", 0.2566, 0.4631, 0.9566]], "relaxed_in": "r²SCAN", "starting_structure": "a calculated one from the Materials Project"}, "ground_state": {"method": "r²SCAN", "program": "dft", "energy_above_hull_meV_per_atom": 68, "magnetic_order": "none"}, "notes_on_the_results": {"notes": ["The Born charges, as means over directions and each element's atoms, are 4.66 for Bi, 2.39 for Mg and −2.34 for O. A line's dipole needn't follow from the mean Born charges, since their principal values run from 3.45 to 5.62 for Bi and from −3.74 to −1.27 for O."]}, "run_times": {"this_property": ["r²SCAN DFPT Γ-point phonons, permittivity and Born charges with their ground state (28 atoms, 48 k-points, further k-points of its own for the field's response): 2.3 min on 16 vCPUs (AMD EPYC)."]}}